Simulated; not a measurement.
{"formula": "TaNb14Al", "space_group": "P4/mmm", "property": "orbital make-up of the electronic states", "method": {"name": "r²SCAN, with Löwdin's projections of the states", "program": "our DFT code", "known_error": "In our tests on 61 crystals, our DFT code and VASP agreed within 0.05 eV on a centre and 1 point on a share nine times in ten, but another choice of orbitals often changes a share by 10 to 60% of itself, and typically moves a centre by 0.1 eV, or by 0.3 for an early metal's d and 0.7 for a metal's p."}, "notes": ["Our DFT code projects the states on free atoms' orbitals, made orthogonal by Löwdin's method, and our own script averages over energy, so counts and shares are approximate.", "A shell's centre is the mean energy of the middle 80% of its filled states, over all its element's atoms, and its marks are the means around their 10% and 90% points. Its count includes its share of the bonds, so a formally empty shell has one too.", "Energies are from the Fermi level, and states are counted down to −17 eV. A shell may have gaps between its marks, so its centre is a mean and needn't be a level. Weight in a distant band can pull a mark far out, and the centre too.", "Densities of states are of both spins, and are converged to about 5%, except beside narrow peaks and in dips. Those at the Fermi level are averaged over about 0.1 eV, so beside a steep edge they take in its tail.", "The rest of the states lies in shells that aren't named, such as most elements' outer s, or in no orbital, as between the atoms. Most metals' empty p shells aren't projected on, so their neighbours' counts and shares take in part of that weight.", "These states are calculated without spin–orbit coupling, which would split Ta 5d."], "values": {"filled_shells": {"Ta 5d": {"electrons_per_atom": 3.9, "centre_eV": -1.75, "lower_mark_eV": -3.3, "upper_mark_eV": -0.4}, "Nb 4d": {"electrons_per_atom": 4.2, "centre_eV": -1.73, "lower_mark_eV": -3.4, "upper_mark_eV": -0.3}, "Al 3p": {"electrons_per_atom": 2.3, "centre_eV": -2.55, "lower_mark_eV": -4.2, "upper_mark_eV": -0.7}}, "states_at_the_fermi_level_per_eV_per_atom": 1.2, "mean_states_per_eV_per_atom_in_ranges_from_the_fermi_level": {"−1.5 to 0 eV": 1.35, "−0.3 to 0 eV": 1.36, "0 to 0.3 eV": 0.99, "0 to 1.5 eV": 0.69}, "shares_at_the_fermi_level_percent": {"Nb 4d": 80, "Ta 5d": 5, "Al 3p": 2, "the rest": 14}, "states_at_the_fermi_level_per_eV_per_atom_of_its_element": {"Ta 5d": 0.88, "Nb 4d": 1.1, "Al 3p": 0.32}}, "structure": {"cell": {"a": 6.593, "c": 6.598}, "sites": [["Ta", "1a", 0, 0, 0], ["Nb", "1b", 0, 0, 0.5], ["Nb", "1d", 0.5, 0.5, 0.5], ["Nb", "2e", 0, 0.5, 0.5], ["Nb", "2f", 0, 0.5, 0], ["Nb", "8r", 0.2479, 0.2479, 0.2528], ["Al", "1c", 0.5, 0.5, 0]], "relaxed_in": "r²SCAN", "starting_structure": "a calculated one from the Alexandria database"}, "ground_state": {"method": "r²SCAN", "program": "our DFT code", "energy_above_hull_meV_per_atom": 25, "magnetic_order": "none"}, "notes_on_the_results": {"notes": ["Within 1.5 eV of the Fermi level the density of states, per eV and atom and averaged over about 0.1 eV, is highest (1.71) at the lower end of that range. Within 1.5 eV of the Fermi level it is lowest (0.33) at +1.20 eV."]}, "run_times": {"this_property": ["Our DFT code, r²SCAN single point with density of states (16 atoms, 6×6×6 k-mesh, 10×10×10 k-mesh for the density of states): 35 s on 16 vCPUs (AMD EPYC)."]}}